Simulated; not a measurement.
{"material": "amorphous Si₆₂C₂₀H₁₃O₅ at 2.374 g/cm³", "family": "covalent amorphous films", "design": {"base": "Si", "second": "C", "second_percent": 20, "third": "O", "third_percent": 5, "fourth": "H", "fourth_percent": 13, "packing": 100}, "nominal_atomic_percent": {"C": 20.0, "H": 13.0, "O": 5.0, "Si": 62.0}, "method": "One cell of this glass, which learned potentials quenched from the melt and DFT then relaxed. One cell's values scatter about the glass's. Springs hindered gas molecules from forming while it was hot, and O from bonding to C or H. The density is an input. So fast a quench leaves far more dangling bonds than a real film has, and the composition may really crystallise or unmix. VASP then calculated the cells in r²SCAN+rVV10 at one k-point, without spin. A cell counts as relaxed if no force is over 0.15 eV/Å. A learned potential proposes how the ions follow a strain or a field, and directions in which it slides are pinned. That can leave one cell's modulus a fifth too high. The moduli are Voigt's averages, an upper bound. Neighbours are counted within 0.4 Å of the sum of their covalent radii but not across four-membered rings, and their means are over the atoms other than hydrogen. The mean bond length averages each kind of bond's median, and leaves out bonds to hydrogen. The formation energy is from the elements' crystals and molecules, whose runs had their own cutoff and k-meshes, with no correction. The electrons' responses are plain r²SCAN's. The spectrum is of independent electrons on a finer mesh, with the empty bands raised by HSE06's shift. The index is at 633 nm, from ε∞ in a finite field, with that spectrum's dispersion. A defect's absorption can pull a cell's index below √ε∞.", "check_against_measurements": {"summary": "Against measurements on deposited films, at their measured densities, this method's mean error, and its root-mean-square error in a change, were: Young's modulus 15% high and 31% (9 cases, and 4 with no value); index 31% high and 76% (10 cases, and 7 with no value); dielectric constant κ 4% low and 23% (13 cases, and 1 with no value). Over amorphous materials of all sorts, they were 1% high and 2% for 50 bond lengths, and 1% high and 13% for 53 coordination numbers. The index did no better than predicting no change. No formation energy or thermal conductivity was compared.", "properties": {"Young's modulus": {"bar": "missed, with an error in a change of 31%, against a bar of 22% and 143% for predicting no change", "least_change_taken_as_resolved": "37%"}, "dielectric constant κ": {"bar": "missed, with an error in a change of 23%, against a bar of 15% and 40% for predicting no change", "least_change_taken_as_resolved": "27%"}, "mean bond length": {"bar": "missed, with an error in a change of 2.7% among films, against a bar of 2% and 22% for predicting no change", "least_change_taken_as_resolved": "4%"}, "mean coordination number": {"bar": "missed, with an error in a change of 13% (15% among films), against a bar of 10% and 69% for predicting no change", "least_change_taken_as_resolved": "17%"}}, "failed": {"refractive index": "an error in a change of 76%, against a bar of 3.5% and 18% for predicting no change"}}, "atoms_in_the_cell": {"C": 22, "H": 14, "O": 5, "Si": 67}, "density_g_per_cm3": 2.374, "youngs_modulus_gpa": 137.057, "mean_coordination": 3.872, "mean_bond_length_angstrom": 2.099, "formation_energy_ev_per_atom": -0.003, "pressure_gpa": -1.165, "bulk_modulus_gpa": 76.562, "shear_modulus_gpa": 57.029, "failures": [], "structure_from_the_learned_potential": {"cubic_cell_side_angstrom": 11.615, "positions_angstrom": {"C": [[5.963, 7.515, 10.795], [5.748, 10.988, 3.327], [6.825, 5.35, 1.782], [4.271, 9.286, 1.274], [4.088, 7.497, 8.371], [6.564, 6.076, 7.426], [1.585, 8.076, 2.259], [4.033, 4.62, 6.588], [6.905, 1.939, 1.772], [6.413, 2.843, 6.892], [6.723, 10.564, 0.371], [5.224, 6.657, 4.6], [2.839, 7.518, 11.133], [2.968, 4.578, 3.616], [4.259, 3.711, 0.932], [5.825, 3.909, 4.028], [4.066, 1.619, 4.529], [7.013, 8.303, 2.697], [2.534, 10.882, 3.521], [4.328, 6.693, 1.845], [4.164, 0.618, 1.304], [5.559, 4.716, 9.506]], "H": [[8.978, 1.921, 6.105], [3.17, 8.327, 5.723], [0.405, 4.205, 2.974], [2.129, 6.624, 6.46], [10.913, 5.262, 10.346], [7.737, 0.788, 8.198], [9.804, 7.481, 10.781], [8.351, 1.778, 10.132], [9.905, 0.825, 8.28], [0.247, 7.134, 0.006], [10.196, 10.047, 3.061], [10.535, 5.956, 0.833], [7.772, 9.379, 9.76], [0.177, 9.872, 3.555]], "O": [[1.873, 5.502, 1.146], [2.428, 5.532, 8.763], [6.885, 1.436, 4.722], [8.476, 0.092, 3.479], [2.264, 11.206, 8.748]], "Si": [[4.248, 8.286, 4.705], [2.491, 3.761, 9.248], [8.431, 8.033, 1.418], [7.216, 6.41, 0.183], [10.207, 4.483, 7.384], [0.521, 3.688, 5.955], [4.077, 0.181, 3.19], [5.955, 9.755, 1.947], [6.346, 1.253, 7.948], [7.391, 4.83, 10.112], [9.646, 11.257, 2.421], [1.554, 11.604, 4.885], [4.432, 3.618, 10.578], [0.622, 2.433, 10.019], [6.436, 9.327, 10.41], [5.903, 3.663, 2.07], [8.509, 4.845, 2.532], [3.616, 11.026, 9.716], [3.42, 8.188, 2.574], [8.265, 3.203, 6.34], [2.738, 3.195, 6.997], [3.232, 6.134, 7.308], [7.557, 4.594, 4.604], [7.007, 0.725, 3.277], [9.496, 9.242, 5.817], [3.286, 0.967, 6.141], [0.418, 7.096, 3.358], [6.784, 6.606, 5.633], [10.081, 6.53, 2.124], [4.422, 4.988, 4.718], [1.557, 7.081, 0.662], [2.761, 2.68, 3.625], [10.405, 8.531, 9.912], [0.957, 1.735, 0.614], [4.801, 9.396, 8.557], [5.101, 11.129, 6.913], [0.098, 10.217, 6.013], [11.063, 0.485, 9.155], [0.854, 10.487, 8.228], [8.601, 10.283, 0.603], [11.017, 6.81, 7.246], [1.163, 4.97, 4.017], [1.293, 9.924, 2.582], [11.446, 8.015, 5.351], [4.422, 7.692, 0.27], [5.65, 4.405, 7.597], [10.535, 10.605, 10.891], [5.915, 6.702, 2.785], [2.602, 7.262, 9.474], [8.233, 6.034, 8.209], [5.554, 6.6, 9.12], [8.727, 3.068, 10.774], [0.669, 8.161, 8.701], [5.1, 1.368, 9.961], [5.668, 2.442, 5.094], [3.347, 5.137, 1.819], [3.379, 10.723, 0.44], [8.72, 2.735, 1.497], [10.568, 3.973, 9.682], [5.757, 10.051, 4.96], [10.818, 1.685, 2.239], [9.188, 8.151, 7.941], [5.928, 0.752, 0.499], [0.536, 2.016, 4.27], [7.542, 8.638, 4.598], [0.949, 11.003, 0.56], [3.166, 2.195, 1.375]]}}, "structure_relaxed_by_dft": {"cubic_cell_side_angstrom": 11.615, "positions_angstrom": {"C": [[5.946, 7.518, 10.817], [5.767, 11.001, 3.307], [6.811, 5.364, 1.782], [4.261, 9.284, 1.273], [4.075, 7.501, 8.348], [6.598, 6.085, 7.384], [1.558, 8.091, 2.254], [4.066, 4.621, 6.584], [6.915, 1.941, 1.774], [6.446, 2.851, 6.895], [6.714, 10.555, 0.357], [5.201, 6.669, 4.595], [2.811, 7.544, 11.114], [2.96, 4.563, 3.616], [4.262, 3.716, 0.94], [5.832, 3.921, 4.022], [4.072, 1.612, 4.537], [7.003, 8.302, 2.711], [2.557, 10.849, 3.54], [4.306, 6.696, 1.842], [4.154, 0.612, 1.293], [5.614, 4.73, 9.512]], "H": [[9.023, 1.973, 6.026], [3.146, 8.305, 5.72], [0.375, 4.172, 2.968], [2.103, 6.592, 6.469], [10.982, 5.311, 10.293], [7.761, 0.776, 8.231], [9.697, 7.545, 10.781], [8.405, 1.849, 10.06], [9.965, 0.889, 8.226], [0.22, 7.129, 0.007], [10.15, 10.017, 3.131], [10.507, 5.936, 0.796], [7.821, 9.344, 9.835], [0.156, 9.902, 3.546]], "O": [[1.87, 5.512, 1.133], [2.459, 5.5, 8.774], [6.883, 1.437, 4.737], [8.515, 0.153, 3.548], [2.239, 11.048, 8.787]], "Si": [[4.217, 8.298, 4.692], [2.53, 3.725, 9.256], [8.437, 8.059, 1.433], [7.217, 6.446, 0.214], [10.318, 4.364, 7.353], [0.584, 3.646, 5.93], [4.083, 0.17, 3.181], [5.943, 9.754, 1.941], [6.374, 1.253, 7.956], [7.459, 4.894, 10.128], [9.632, 11.239, 2.476], [1.569, 11.539, 4.932], [4.469, 3.619, 10.596], [0.659, 2.405, 10.03], [6.449, 9.321, 10.409], [5.903, 3.666, 2.078], [8.519, 4.865, 2.516], [3.618, 10.979, 9.726], [3.393, 8.189, 2.567], [8.297, 3.238, 6.313], [2.784, 3.171, 6.999], [3.241, 6.126, 7.292], [7.567, 4.606, 4.586], [7.025, 0.733, 3.289], [9.498, 9.312, 5.72], [3.306, 0.936, 6.157], [0.413, 7.078, 3.35], [6.777, 6.621, 5.592], [10.091, 6.537, 2.092], [4.424, 4.991, 4.707], [1.538, 7.097, 0.651], [2.755, 2.657, 3.625], [10.357, 8.575, 9.92], [0.957, 1.753, 0.638], [4.854, 9.396, 8.539], [5.132, 11.129, 6.908], [0.121, 10.125, 6.041], [11.075, 0.491, 9.141], [0.797, 10.387, 8.274], [8.598, 10.309, 0.634], [10.892, 6.701, 7.218], [1.152, 4.962, 3.987], [1.276, 9.945, 2.591], [11.359, 7.943, 5.339], [4.394, 7.697, 0.274], [5.695, 4.416, 7.596], [10.515, 10.653, 10.898], [5.89, 6.704, 2.781], [2.574, 7.24, 9.461], [8.15, 6.312, 8.297], [5.515, 6.613, 9.17], [8.782, 3.105, 10.767], [0.572, 8.014, 8.728], [5.099, 1.358, 9.957], [5.672, 2.452, 5.092], [3.335, 5.136, 1.82], [3.367, 10.716, 0.426], [8.729, 2.738, 1.501], [10.642, 3.99, 9.682], [5.741, 10.067, 4.942], [10.818, 1.664, 2.252], [9.129, 8.338, 7.915], [5.923, 0.745, 0.504], [0.54, 1.927, 4.308], [7.518, 8.649, 4.6], [0.944, 11.008, 0.573], [3.161, 2.192, 1.366]]}}, "run_times": ["melt and quenches on learned NEPs in LAMMPS, and an anneal on PET-MAD-S 1.6, 6 runs (106 to 110 atoms): 3,711 to 5,839 s each on 4 vCPUs (AMD EPYC, Intel Xeon).", "r²SCAN+rVV10 relaxation in VASP, 5 runs (106 to 110 atoms): 366 to 942 s each on 16 vCPUs (AMD EPYC).", "r²SCAN response to a field in VASP, with no result: 74 s on 16 vCPUs (AMD EPYC).", "r²SCAN+rVV10 elastic constants in VASP, 5 runs (106 to 110 atoms): 756 to 1,609 s each on 16 vCPUs (AMD EPYC, Intel Xeon).", "HSE06 levels in VASP, 3 runs (106 to 110 atoms): 117 to 150 s each on 16 vCPUs (AMD EPYC).", "r²SCAN optical spectrum in VASP, 3 runs (106 to 110 atoms): 561 to 924 s each on 16 vCPUs (AMD EPYC).", "r²SCAN response to a field in VASP, 2 runs (106 to 110 atoms): 2,113 to 2,523 s each on 16 vCPUs (AMD EPYC).", "r²SCAN+rVV10 force constants in VASP, 2 runs (106 to 110 atoms): 678 to 738 s each on 16 vCPUs (AMD EPYC, Intel Xeon).", "r²SCAN response to a field in VASP (again, by damped steps, as the Born charges had missed their sum rule) (106 atoms): 5,357 s on 16 vCPUs (AMD EPYC)."]}